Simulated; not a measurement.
{"formula": "Nb3V3Ir2", "space_group": "Pmm2", "property": "Bader charges", "method": {"name": "r²SCAN, with Bader's analysis of the density", "program": "our DFT code", "known_error": "In our tests on over 100 crystals, our DFT code's and VASP's mean charges of an element differed by 0.01 e in the median, and by about 0.3 e at most, in perchlorates, where our DFT code's match a calculation with all the electrons."}, "notes": ["Sites are numbered by element in the order of the structure's list, and are given only where an element's atoms differ by 0.05 e or more.", "A Bader charge is not an oxidation state: in a salt it's usually smaller, and in an alloy it also counts how the atoms share the space.", "Our own script averages the atoms' charges, and gives any maximum of the density on a bond between two like atoms of a non-metal or metalloid to those atoms.", "Electrons between the atoms, as in an electride, count as an atom's unless the density has a maximum there.", "The values leave out spin–orbit coupling."], "structure": {"cell": {"a": 4.948, "b": 5.013, "c": 4.953}, "sites": [["Nb", "1a", 0, 0, 0], ["Nb", "2h", 0.5, 0.2514, 0.2605], ["V", "1a", 0, 0, 0.5054], ["V", "2f", 0.2481, 0.5, 0.7543], ["Ir", "1b", 0, 0.5, 0.2609], ["Ir", "1c", 0.5, 0, 0.7539]], "relaxed_in": "r²SCAN", "starting_structure": "a calculated one from the Open Quantum Materials Database"}, "values": {"mean_charges_e": {"Nb": 0.77, "V": 0.78, "Ir": -2.33}, "charges_of_unlike_sites_e": {"Nb1": 0.74, "Nb2": 0.79}, "mean_basin_volumes_Å3": {"Nb": 14.1, "V": 11.2, "Ir": 23.4}}, "ground_state": {"method": "r²SCAN", "program": "our DFT code", "energy_above_hull_meV_per_atom": 76, "magnetic_order": "none"}, "notes_on_the_results": {"notes": ["The remaining notes are on the crystal's structure and ground state.", "Another structure of this formula, one from the Materials Project in space group R32, lies 27 meV per atom below the crystal."]}, "run_times": {"this_property": ["Our DFT code, r²SCAN single point with Bader charges (8 atoms, 686 k-points): 76 s on 4 vCPUs (Intel Xeon)."]}}